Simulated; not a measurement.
{"formula": "Cd3BeTe4", "space_group": "I-42m", "property": "dielectric response", "method": {"name": "r²SCAN perturbation theory for the field, and r²SCAN+rVV10 finite displacements for the vibrations, at 0 K", "program": "dft", "known_error": "In our tests against measurements, in r²SCAN, electronic permittivities of main-group and closed-shell compounds were typically 4% too high (65 crystals), and static ones under 20 were 4% off (85, mostly measured at room temperature)."}, "notes": ["The indices and the reflectance, at normal incidence, hold well below the gap and above the vibrations, and the polarisability is by Clausius and Mossotti's relation. A single permittivity is a mean over directions, and the single index and the reflectance follow from the mean electronic permittivity. The principal indices are listed lowest first, and the birefringence is their spread.", "Tensors have x along a and y in the plane of a and b, and a Born tensor is that of the atom at its site's listed position, with a row for each direction of the field. An element's sites are numbered in the structure's order.", "The listed frequencies are harmonic, at Γ and transverse, with each degenerate set given once. Stability away from Γ wasn't calculated.", "The static permittivity is for a cell that keeps its shape, so it leaves out any part from a piezoelectric strain.", "The values leave out spin–orbit coupling.", "The remaining notes are on the crystal's structure and ground state.", "The gap in r²SCAN+rVV10 is typically 20 to 30% too narrow, by our tests.", "With spin–orbit coupling a gap in r²SCAN+rVV10 is usually too narrow, so it needn't be nearer the real one than the gap without."], "values": {"static_permittivity": 10.3, "electronic_permittivity": 7.44, "ionic_permittivity": 2.87, "refractive_index": 2.73, "principal_refractive_indices": [2.709, 2.738, 2.738], "birefringence": 0.029, "reflectance_below_the_gap": 0.215, "electronic_polarisability_Å3_per_formula_unit": 40.5, "static_permittivity_tensor": [[10.4, 0, 0], [0, 10.4, 0], [0, 0, 10.1]], "electronic_permittivity_tensor": [[7.49, 0, 0], [0, 7.49, 0], [0, 0, 7.34]], "born_charges_e": [{"site": "Cd1", "mean": 2.22, "tensor": [[2.4, 0, 0], [0, 2.4, 0], [0, 0, 1.85]]}, {"site": "Cd2", "mean": 2.19, "tensor": [[2.11, -0.11, 0], [0.11, 2.11, 0], [0, 0, 2.33]]}, {"site": "Be", "mean": 1.62, "tensor": [[1.65, 0, 0], [0, 1.65, 0], [0, 0, 1.56]]}, {"site": "Te", "mean": -2.05, "tensor": [[-2.07, -0.12, 0.18], [-0.12, -2.07, 0.18], [0.11, 0.11, -2.02]]}], "infrared_active_frequencies_cm-1": [40, 63, 67, 134, 141, 145, 148, 151, 404, 419], "permittivity_that_each_adds": [0.01, 0.12, 0.24, 1.0, 0.41, 0.26, 0.02, 0.4, 0.28, 0.12], "other_optical_frequencies_cm-1": [50, 125, 126, 139, 168], "highest_polar_longitudinal_frequency_cm-1": 429}, "structure": {"cell": {"a": 6.305, "c": 12.496}, "sites": [["Cd", "2a", 0, 0, 0], ["Cd", "4d", 0, 0.5, 0.25], ["Be", "2b", 0, 0, 0.5], ["Te", "8i", 0.2248, 0.2248, 0.3857]], "relaxed_in": "r²SCAN+rVV10", "starting_structure": "a calculated one from the Alexandria database"}, "ground_state": {"method": "r²SCAN+rVV10", "program": "dft", "energy_above_hull_meV_per_atom": 15, "magnetic_order": "none"}, "notes_on_the_results": {"notes": ["Of the 2.87 that the ions add to the mean permittivity, 1.00 comes from the vibration at 134 cm⁻¹ (kinetic energy 70% Cd and 30% Te), 0.41 from that at 141 cm⁻¹ (64% Te and 36% Cd) and 0.40 from that at 151 cm⁻¹ (60% Te and 40% Cd). The lowest vibration that adds 0.1 or more is at 63 cm⁻¹ (59% Cd and 39% Te), and adds 0.12. The polar vibrations' mean frequency, weighted by what each adds and taken over inverse squares, is 121 cm⁻¹.", "The lowest optical vibration's kinetic energy is 57% Cd and 43% Te, and the highest one's 96% Be."]}, "run_times": {"this_property": ["r²SCAN+rVV10 finite-difference Γ-point phonons with their ground state (8 atoms, 75 k-points): 47 s on 16 vCPUs (AMD EPYC).", "r²SCAN DFPT permittivity and Born charges with their ground state (8 atoms, 75 k-points, 6×6×6 k-mesh for the density and further k-points of its own for the field's response): 26 s on 16 vCPUs (AMD EPYC).", "Together these used 19 vCPU-minutes."]}}